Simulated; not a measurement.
{"fragment": "OH", "formula": "HO", "face": "CoAl(110)", "about": "Part of a network of reactions for the thermal atomic layer deposition of CoAl on itself. The slab was cut from the crystal at rev-vdW-DF2's lattice (a = 2.839 Å), and is 6.2 Å thick, with its lowest 50% of atoms held and Al and Co outermost. It's the face that NiAl and RhAl have lowest in rev-vdW-DF2, and its surface energy is 5% above that of CoAl's own lowest, (210), at the middle of the film's range of chemical potentials. In rev-vdW-DF2's tests of this slab with Cl, CO and an adatom, a finer k-mesh than the energies' moved an energy of adsorption by up to 0.02 eV (0.8%), a wider cell (where the site was the same) by 0.006 eV (0.3%), and more held layers by 0.04 eV (1.9%), where the percentages are of those energies' mean size. The clean slab has no moment in rev-vdW-DF2, but r²SCAN+rVV10 has a magnetic state that is 41 meV an atom lower, which isn't used.", "method": "Plane-wave PAW DFT. rev-vdW-DF2 made the structures and vibrations, from starts that learned potentials proposed, and r²SCAN+rVV10, optB88-vdW and RPBE are single points on those structures. optB88-vdW is close kin to rev-vdW-DF2, so their agreement shows little, and RPBE has no dispersion, so it binds large fragments too weakly. A star marks what is adsorbed. Each fragment is alone in its cell on a clean face, where a film that grows is crowded and rough. Energies are electronic, with no zero-point energy unless they say so. The slab is Al32Co32, with its lowest 32 atoms held, in a cell of 0.91 nm² by 22.5 Å, with a dipole correction. Its k-mesh is 2×2 shifted for structures and 3×3 shifted for energies, which are extrapolated from a Gaussian smearing of 0.2 eV. Each energy had a search for lower electronic states. rev-vdW-DF2's also tested for a magnet, and the other methods have spin only where it found one. Free molecules and solids were relaxed in rev-vdW-DF2 too, in cells and meshes of their own, and each method has one cutoff for them and the slab. Atoms count as bonded within 1.22 times the sum of their covalent radii plus 0.1 Å, and hollows of different stacking aren't told apart. Wavenumbers are with the slab held still, so by the reduced mass the stretch of a bond to one of its atoms is too low, by up to about half where that atom is much the lighter.", "search": "The learned potential PET-MAD relaxed 32 starts, which were made by docking it at random sites. It then tried 16 changes to the lowest. Another learned potential relaxed 48 more starts. DFT relaxed 2 of the proposed structures.", "known_errors": ["Against 9 binding energies of H, O and small molecules on Ru, Rh and Ir, derived from measurements, the mean absolute error was 0.33 eV (29% of the mean size) in rev-vdW-DF2, 0.49 (43%) in r²SCAN+rVV10, 0.33 (29%) in optB88-vdW and 0.29 (25%) in RPBE. In rev-vdW-DF2, all of them were too strong. RPBE's error is mostly that of NH₃ and two alkanes, which it binds too weakly or not at all. In rev-vdW-DF2, 7 differences between them of over 0.2 eV (0.61 on average) were 25% off, and 100% had the right sign. So rev-vdW-DF2 missed our pass mark (0.2 eV and 25%, with differences under 50% off and 85% right in sign). Trends between faces are barely tested. No measured case had a halogen, a precursor or a large ligand, or was on Mo or a compound.", "A random 75 early fragments were searched again, about three times as hard and from another seed. In rev-vdW-DF2 that found a state over 0.1 eV lower (3% of a mean formation energy) in 6 of them, by at most 0.8 eV. The larger ones among them had had about 50 to 65 starts on PET-MAD, where later ones have 112."], "formation_energy_eV": {"reaction": "H2O(g) → OH* + 0.5 H2(g)", "rev-vdW-DF2": -0.86, "r²SCAN+rVV10": -1.08, "optB88-vdW": -0.92, "RPBE": -0.3, "range": "0.78 eV, 99% of their mean size (0.22 eV without RPBE)", "signs": "agree"}, "in_rev-vdW-DF2": {"bonded": "O to 1 Al and 2 Co", "bonds_to_the_slab_Å": {"O1–Al(s)": [1.84], "O1–Co(s)": [2.06, 2.06]}, "own_bonds_Å": {"O1–H2": 0.97}, "bader_charge_e": -0.75, "bader_charges_e": {"O1": -1.34, "H2": 0.59}, "work_function_eV": {"clean": 5.0, "with_it": 4.49}, "d_band_centre_of_the_bonded_atoms_when_clean_eV": -0.72, "largest_move_of_a_slab_atom_Å": 0.2, "wavenumbers_cm-1": "227 311 451 507 608 3675", "poses_and_their_eV_above_it_on_the_structures_mesh": [["O to 1 Al and 2 Co", 0.0], ["O to 2 Al and 1 Co", 0.0]], "structure_Å": "O1 0.00 0.00 1.16; H2 -0.08 0.06 2.13; Al(s) 1.18 -0.83 0.01; Co(s) 0.05 1.58 -0.16; Co(s) -1.47 -0.57 -0.16"}, "run_times": ["a search for a fragment's poses with the learned potential PET-MAD (66 atoms): 89 s on 16 vCPUs (AMD EPYC).", "relaxations with a learned potential, and not DFT (66 atoms): 6 s on one shared H100.", "rev-vdW-DF2 relaxation of a slab, 3 runs (64 to 66 atoms): 17 to 47 s each on 16 vCPUs (AMD EPYC).", "rev-vdW-DF2 single point on a slab, with a search for lower electronic states, 4 runs (64 to 66 atoms): 11 to 471 s each on 16 vCPUs (AMD EPYC).", "r²SCAN+rVV10 single point on a slab, with a search for lower electronic states, 2 runs (64 to 66 atoms): 62 to 136 s each on 16 vCPUs (AMD EPYC).", "optB88-vdW single point on a slab, with a search for lower electronic states, 2 runs (64 to 66 atoms): 23 to 39 s each on 16 vCPUs (AMD EPYC).", "RPBE single point on a slab, with a search for lower electronic states, 2 runs (64 to 66 atoms): 15 to 33 s each on 16 vCPUs (AMD EPYC).", "rev-vdW-DF2 force constants of an adsorbate by finite differences in the DFT code (66 atoms): 173 s on 16 vCPUs (AMD EPYC)."]}